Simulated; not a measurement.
{"material": "amorphous SiO₂/largely crystalline HfO₂ with an oxide layer of Be", "family": "dipole layers between amorphous silica and largely crystalline hafnia", "design": {"dopant": "Be", "codopant": null, "share": 50}, "added_cations_1e14_per_cm2": {"Be": 7.26}, "method": "Learned potentials made this structure. NEP89 quenched the two films, and PET-MAD relaxed them, and then, with every mass set to 25 u, melted the middle of the stack at 5000 K, held it at 3200 K for 4.5 ps, cooled it to 1400 K in 9 ps and then to 100 K, and relaxed it. r²SCAN at 500 eV (PAW, Γ point, dipole correction) then relaxed it for up to 12 steps, towards 0.12 eV/Å. Atoms tagged 0 stayed where the potentials put them, and those tagged 2 moved as one body. The undoped stacks' and crystalline oxides' values were calculated beforehand in the DFT code, with the same PAW files. A threshold shift is the vacuum step of a blank, which is the same stack with a layer of HfO₂, less this stack's.", "check_against_measurements": "This method missed its check: for six elements, differences between mean shifts were 0.32 V off, where 0.25 was allowed and predicting no change gives 0.44. That supports a large change's direction, and not its size. The other quantities are unchecked. No measured shift was compared for Be.", "limits": "There is no silicon channel, gate metal or fixed charge, and the layer was put at the interface by hand. The potentials have no explicit long-range electrostatics. PET-MAD's energies favour large dipoles more than r²SCAN's do, so it probably exaggerates differences between layers. The slab's free faces can set its gap. The melt's height is fixed by an assumed volume for each oxide, which the added thickness mostly repeats.", "note": "This is one small glass. Its step scatters from glass to glass by 0.6 to 1.2 V, depending on the layer, so only the mean of many is a prediction. A state's shares are as the DFT code divides it among the atoms, and another division would give other shares.", "zero_of_the_shifts": "The blank only adds HfO₂ to HfO₂, which should shift nothing, yet its vacuum step lies 0.26 ± 0.05 V from that of the stack with no layer, for an unknown cause. So the zero of these shifts is unsure by about that much, and those from the blank were mostly more negative than the measured ones.", "threshold_shift_of_all_cells_V": {"mean": 0.151, "standard_error": 0.078, "cells": 127, "mean_from_the_stack_with_no_layer": 0.411}, "r2SCAN": {"vacuum_step_hafnia_less_silica_eV": -0.16, "slab_gap_eV": 4.323, "highest_filled_state_shares": {"Si": 0.0, "O": 0.94, "Hf": 0.05, "Be": 0.01}, "lowest_empty_state_shares": {"Si": 0.27, "O": 0.67, "Hf": 0.01, "Be": 0.04}, "threshold_shift_V": -1.107, "largest_force_left_eV_per_angstrom": 0.109, "dopants": {"Be": {"effective_coordination_number": 2.79, "oxygen_bond_angstrom": 1.554, "share_of_its_oxygens_on_Si": 0.57, "share_of_its_oxygens_on_Hf": 0.52}}, "Si_O_Si_bridges": 37, "oxygens_on_one_Si": 22, "O_O_bonds": 0}, "structure_from_the_learned_potentials": {"cell_angstrom": [10.5, 10.5, 28.0], "elements": "Si O Si O O O O O O Si O O Si O O O Si O O O Si O O O Si O O O O O Si O Si Si Si Si Si Si O O O O O Si Si O O O Si O O Si O Si Si O O Si O Si O O O O Si O O O O O Si O O O O Hf O O O O Hf O O Hf O Hf Hf O O O O O Hf O Hf O Hf O Hf Hf Hf O Hf O Hf O Hf O Hf O O Hf O O Hf O Hf O O O O O O Hf Hf Hf Hf O O O O Hf O O O O O O O O O Hf O O Be O Be Be O O O Be O Be Be Be Be O O O", "tags": "1101011001111011100000001111101011110001110010010010100110011011100100011222211212221212111121121112121222112221121122111211122112222222111122121111111111111111", "positions_angstrom": [[0.111, 4.359, 15.589], [10.255, 1.083, 11.155], [9.562, 9.841, 6.747], [1.185, 5.298, 14.827], [8.583, 8.67, 6.139], [2.758, 4.218, 18.124], [1.781, 10.446, 10.417], [3.155, 3.699, 8.302], [9.185, 4.072, 6.042], [2.295, 6.55, 11.014], [4.325, 10.039, 10.164], [10.36, 8.334, 11.515], [7.461, 7.606, 9.996], [2.905, 9.26, 8.035], [2.42, 8.129, 10.508], [5.875, 3.475, 10.113], [2.923, 9.492, 9.652], [1.441, 1.63, 7.738], [7.373, 2.01, 6.222], [2.531, 6.176, 7.752], [7.741, 3.559, 6.673], [5.068, 5.57, 8.032], [2.299, 7.861, 5.812], [6.284, 1.317, 8.493], [2.871, 8.99, 14.168], [1.553, 2.677, 10.057], [6.136, 6.804, 10.429], [7.606, 10.238, 15.711], [9.503, 5.994, 12.514], [8.574, 0.166, 7.764], [7.097, 1.643, 13.51], [7.752, 3.458, 8.329], [9.006, 9.665, 15.114], [6.936, 2.547, 9.339], [5.35, 3.322, 11.666], [8.953, 1.898, 11.598], [7.122, 0.737, 7.237], [2.515, 6.272, 6.134], [0.587, 4.054, 7.758], [4.416, 8.428, 14.177], [8.188, 0.854, 12.609], [3.51, 5.772, 10.169], [2.121, 0.061, 5.834], [1.067, 1.28, 6.169], [2.322, 6.264, 14.272], [4.037, 5.784, 5.658], [10.129, 0.573, 5.834], [0.844, 6.063, 10.553], [3.575, 5.255, 8.586], [0.416, 9.106, 7.259], [4.449, 1.996, 11.604], [7.108, 8.424, 6.838], [2.417, 6.427, 12.611], [5.492, 5.781, 6.471], [1.964, 9.177, 6.709], [8.818, 6.653, 10.031], [5.84, 0.713, 13.781], [1.657, 3.068, 8.474], [7.347, 8.009, 8.397], [1.321, 1.444, 11.113], [7.787, 8.772, 11.08], [6.373, 9.893, 6.679], [6.607, 3.007, 12.684], [1.856, 1.688, 12.595], [9.956, 6.715, 11.171], [0.985, 2.749, 5.46], [1.237, 5.369, 5.586], [7.981, 1.909, 10.332], [6.233, 7.219, 6.205], [6.572, 4.59, 6.145], [0.334, 4.105, 6.157], [8.769, 8.87, 13.645], [7.755, 4.409, 17.976], [2.299, 8.187, 20.72], [0.536, 3.253, 22.535], [4.048, 7.073, 21.006], [5.794, 5.666, 20.521], [0.128, 4.438, 17.196], [2.071, 1.518, 16.784], [7.552, 0.446, 22.472], [6.058, 0.584, 18.405], [4.044, 3.257, 22.533], [0.543, 0.444, 22.478], [4.042, 1.822, 21.008], [3.342, 2.911, 15.107], [0.548, 7.07, 21.013], [7.322, 8.314, 17.206], [7.54, 3.256, 22.531], [6.564, 4.54, 14.958], [6.678, 8.179, 15.014], [10.091, 0.355, 15.061], [7.969, 2.329, 14.683], [9.291, 4.406, 22.108], [7.771, 9.792, 18.545], [5.93, 5.619, 18.436], [2.287, 0.41, 20.523], [0.682, 8.251, 17.422], [2.353, 9.232, 17.565], [5.62, 6.316, 14.818], [2.29, 4.405, 22.108], [1.89, 0.451, 18.411], [5.792, 2.938, 20.713], [3.668, 2.874, 17.131], [4.041, 5.697, 22.474], [0.538, 1.82, 21.006], [4.054, 8.505, 22.535], [7.038, 3.207, 16.447], [0.037, 9.852, 18.422], [5.793, 4.407, 22.102], [7.548, 8.506, 22.533], [5.799, 8.19, 20.711], [5.476, 9.936, 15.247], [0.649, 7.048, 18.845], [9.291, 5.666, 20.527], [9.48, 3.349, 18.393], [5.711, 1.56, 16.601], [9.301, 9.658, 22.104], [9.302, 8.188, 20.719], [5.344, 4.012, 17.36], [3.196, 10.397, 14.951], [7.467, 1.896, 18.925], [0.553, 8.503, 22.54], [7.38, 7.082, 18.815], [2.004, 1.649, 14.66], [8.204, 4.708, 13.407], [7.544, 1.822, 21.002], [5.801, 9.655, 22.103], [5.981, 6.693, 16.752], [5.571, 9.425, 17.241], [5.796, 0.413, 20.521], [7.539, 5.698, 22.48], [7.548, 7.073, 21.007], [4.045, 0.446, 22.476], [2.289, 2.934, 20.723], [9.297, 0.413, 20.516], [2.284, 5.662, 20.525], [9.335, 8.442, 16.249], [8.943, 2.3, 16.844], [0.447, 1.939, 18.959], [3.745, 5.773, 14.765], [0.542, 5.695, 22.485], [2.3, 9.655, 22.108], [9.154, 4.842, 15.097], [9.29, 2.94, 20.715], [9.172, 10.164, 19.105], [7.071, 6.472, 13.323], [7.58, 7.845, 13.788], [9.492, 1.837, 15.411], [4.001, 1.414, 18.746], [2.074, 9.326, 12.841], [4.073, 6.418, 18.926], [4.547, 0.686, 11.022], [4.929, 4.812, 12.052], [5.184, 5.846, 10.967], [8.948, 8.995, 12.028], [2.844, 5.449, 18.998], [1.299, 9.052, 11.581], [1.981, 7.772, 14.918], [9.19, 3.328, 12.254], [0.289, 2.814, 15.026]]}, "structure_after_r2SCAN": {"cell_angstrom": [10.5, 10.5, 28.0], "elements": "Si O Si O O O O O O Si O O Si O O O Si O O O Si O O O Si O O O O O Si O Si Si Si Si Si Si O O O O O Si Si O O O Si O O Si O Si Si O O Si O Si O O O O Si O O O O O Si O O O O Hf O O O O Hf O O Hf O Hf Hf O O O O O Hf O Hf O Hf O Hf Hf Hf O Hf O Hf O Hf O Hf O O Hf O O Hf O Hf O O O O O O Hf Hf Hf Hf O O O O Hf O O O O O O O O O Hf O O Be O Be Be O O O Be O Be Be Be Be O O O", "tags": "1101011001111011100000001111101011110001110010010010100110011011100100011222211212221212111121121112121222112221121122111211122112222222111122121111111111111111", "positions_angstrom": [[0.076, 4.161, 15.475], [10.285, 0.972, 10.935], [9.562, 9.841, 6.747], [1.15, 5.145, 14.765], [8.583, 8.67, 6.139], [2.71, 3.994, 17.91], [1.856, 10.423, 10.321], [3.155, 3.699, 8.302], [9.185, 4.072, 6.042], [2.262, 6.48, 10.968], [4.389, 9.877, 10.244], [10.316, 8.242, 11.381], [7.422, 7.502, 9.961], [2.905, 9.26, 8.035], [2.398, 8.067, 10.48], [5.854, 3.456, 10.097], [2.982, 9.427, 9.657], [1.441, 1.63, 7.738], [7.373, 2.01, 6.222], [2.531, 6.176, 7.752], [7.741, 3.559, 6.673], [5.068, 5.57, 8.032], [2.299, 7.861, 5.812], [6.284, 1.317, 8.493], [2.833, 8.828, 14.055], [1.554, 2.688, 10.044], [6.096, 6.684, 10.358], [7.567, 10.035, 15.518], [9.533, 5.856, 12.401], [8.574, 0.166, 7.764], [7.122, 1.406, 13.318], [7.752, 3.458, 8.329], [8.983, 9.465, 14.974], [6.926, 2.544, 9.326], [5.321, 3.208, 11.638], [9.008, 1.768, 11.467], [7.122, 0.737, 7.237], [2.515, 6.272, 6.134], [0.587, 4.054, 7.758], [4.351, 8.23, 13.947], [8.276, 0.67, 12.441], [3.51, 5.716, 10.169], [2.121, 0.061, 5.834], [1.067, 1.28, 6.169], [2.282, 6.111, 14.212], [4.037, 5.784, 5.658], [10.129, 0.573, 5.834], [0.838, 5.999, 10.423], [3.575, 5.255, 8.586], [0.416, 9.106, 7.259], [4.411, 1.899, 11.527], [7.108, 8.424, 6.838], [2.348, 6.319, 12.554], [5.492, 5.781, 6.471], [1.964, 9.177, 6.709], [8.775, 6.544, 9.949], [5.874, 0.422, 13.454], [1.657, 3.068, 8.474], [7.347, 8.009, 8.397], [1.342, 1.378, 11.004], [7.722, 8.648, 11.055], [6.373, 9.893, 6.679], [6.628, 2.805, 12.549], [1.83, 1.577, 12.493], [9.938, 6.609, 11.067], [0.985, 2.749, 5.46], [1.237, 5.369, 5.586], [7.98, 1.845, 10.256], [6.233, 7.219, 6.205], [6.572, 4.59, 6.145], [0.334, 4.105, 6.157], [8.754, 8.675, 13.514], [7.69, 4.176, 17.785], [2.233, 7.918, 20.495], [0.47, 2.984, 22.31], [3.982, 6.804, 20.782], [5.727, 5.398, 20.296], [0.078, 4.208, 17.077], [2.012, 1.292, 16.601], [7.486, 0.178, 22.247], [5.995, 0.319, 18.184], [3.978, 2.988, 22.308], [0.476, 0.175, 22.253], [3.975, 1.553, 20.784], [3.305, 2.723, 14.938], [0.482, 6.801, 20.788], [7.278, 8.058, 17.003], [7.473, 2.987, 22.306], [6.567, 4.332, 14.773], [6.622, 7.97, 14.796], [10.071, 0.152, 14.922], [7.953, 2.09, 14.515], [9.224, 4.137, 21.883], [7.716, 9.54, 18.336], [5.858, 5.379, 18.214], [2.22, 0.141, 20.298], [0.664, 7.996, 17.191], [2.313, 9.004, 17.36], [5.592, 6.09, 14.6], [2.224, 4.136, 21.883], [1.818, 0.198, 18.208], [5.725, 2.669, 20.488], [3.617, 2.639, 16.96], [3.974, 5.428, 22.25], [0.472, 1.551, 20.781], [3.988, 8.236, 22.31], [6.996, 2.96, 16.267], [-0.017, 9.595, 18.196], [5.727, 4.138, 21.877], [7.481, 8.237, 22.308], [5.732, 7.921, 20.487], [5.458, 9.744, 15.04], [0.623, 6.799, 18.612], [9.225, 5.397, 20.302], [9.404, 3.117, 18.239], [5.66, 1.285, 16.352], [9.235, 9.389, 21.879], [9.235, 7.919, 20.495], [5.305, 3.749, 17.158], [3.237, 10.234, 14.797], [7.383, 1.651, 18.687], [0.486, 8.234, 22.316], [7.31, 6.828, 18.603], [1.968, 1.462, 14.532], [8.224, 4.539, 13.274], [7.477, 1.553, 20.777], [5.734, 9.386, 21.878], [5.949, 6.443, 16.524], [5.535, 9.17, 17.008], [5.729, 0.144, 20.296], [7.473, 5.43, 22.255], [7.481, 6.804, 20.782], [3.978, 0.178, 22.252], [2.223, 2.665, 20.498], [9.23, 0.144, 20.292], [2.218, 5.393, 20.3], [9.287, 8.217, 16.069], [8.902, 2.088, 16.667], [0.367, 1.679, 18.742], [3.702, 5.6, 14.672], [0.476, 5.426, 22.26], [2.233, 9.386, 21.884], [9.134, 4.681, 14.968], [9.224, 2.671, 20.49], [9.122, 9.903, 18.883], [7.072, 6.273, 13.117], [7.551, 7.656, 13.594], [9.471, 1.631, 15.258], [3.953, 1.171, 18.537], [1.955, 9.229, 12.793], [4.007, 6.187, 18.696], [4.603, 0.503, 11.166], [4.93, 4.699, 12.075], [5.184, 5.74, 10.983], [8.916, 8.907, 11.941], [2.773, 5.229, 18.777], [1.238, 8.935, 11.517], [1.943, 7.626, 14.843], [9.249, 3.176, 12.155], [0.249, 2.637, 14.874]]}, "run_times": ["melt and quench of 2 cells with the learned potential PET-MAD, 64 runs (160 atoms): 2,552 to 5,423 s each on 4 vCPUs (AMD EPYC, Intel Xeon).", "r²SCAN relaxation, 127 runs (160 atoms): 100 to 763 s each on 16 vCPUs (AMD EPYC, Intel Xeon).", "HSE06 single point, 4 runs (160 atoms): 381 to 795 s each on 16 vCPUs (AMD EPYC, Intel Xeon)."]}